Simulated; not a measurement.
{"formula": "MgSnN2", "space_group": "I-42d", "property": "point defect", "of": {"defect": "interstitial Sn"}, "method": {"name": "HSE06 supercell at one k-point, with the atoms held where r²SCAN left them after a search in PBEsol, and corrected for its size", "program": "VASP 6.6.1, with our DFT code for the band gap and the permittivities, and pydefect 0.10.1 for the correction"}, "notes": ["Charges from +4 to 0 were calculated, in a supercell of 64 atoms whose images lie 9.7 Å apart. There, at one mean-value k-point, away from Γ, VASP relaxed 20 defect structures with PBEsol, and then, with r²SCAN, the best at each charge that the defect held. A relaxation stops, often at its first step in the second functional, once it is predicted to gain under 4 meV more in the first or 8 meV in the second, and that gain is counted. One that runs out of steps may have up to 50 meV left. The size correction (after Kumagai and Oba) uses a static permittivity of 9.3 to 10.2 by axis.", "VASP then ran HSE06 on four of the defect's structures and on the perfect cell, with the atoms held. Those are the states that were stable in r²SCAN or might become so, and the hybrid hasn't tested any other charge. The valence-band top is the perfect cell's highest level, moved by r²SCAN's step from its k-point to the true top, and the gap of 2.2 eV is HSE06's by our DFT code. These values leave out spin–orbit coupling, which hardly changes the ground state's gap.", "A shallow level's depth isn't the hybrid's own, since the model takes its mass and permittivity from the study in r²SCAN.", "The remaining notes are on the crystal's structure and ground state.", "The gap in r²SCAN is typically 20 to 30% too narrow, by our tests."], "caution": "Some of these results are doubtful; see the notes after them.", "structure": {"cell": {"a": 4.83, "c": 9.564}, "sites": [["Mg", "4a", 0, 0, 0], ["Sn", "4b", 0, 0, 0.5], ["N", "8d", 0.254, 0.25, 0.125]], "relaxed_in": "r²SCAN", "starting_structure": "a calculated one from the Open Quantum Materials Database"}, "values": {"host_band_gap_eV": 2.18, "stable_charges": [4, 3, 2, 1, 0], "further_charges_may_be_stable": true, "transition_levels": [{"charges": "+4/+3", "above_valence_band_eV": null, "below_conduction_band_eV": null}, {"charges": "+3/+2", "above_valence_band_eV": null, "below_conduction_band_eV": null}, {"charges": "+2/+1", "above_valence_band_eV": null, "below_conduction_band_eV": null}, {"charges": "+1/0", "above_valence_band_eV": 2.15, "below_conduction_band_eV": 0.03, "kind": "shallow donor"}]}, "ground_state": {"method": "r²SCAN", "program": "our DFT code", "energy_above_hull_meV_per_atom": 21, "magnetic_order": "none"}, "notes_on_the_results": {"notes": ["A carrier is widely spread in the hybrid. In so small a cell its exchange with itself and the size correction then make its level too deep, so that isn't settled.", "As the Fermi level rises through the gap, the defect's charge goes from +4 to +3, then +2, then +1, then 0. (+4/+3) isn't settled, and came out 1.54 eV above the valence-band top and 0.63 eV below the conduction-band bottom. (+3/+2) isn't settled, and came out 1.84 eV above the valence-band top and 0.34 eV below the conduction-band bottom. (+2/+1) is shallow: no deeper state of its electron was found, and a hydrogen-like model with a calculated band mass of 0.18 free-electron masses binds it by roughly 0.11 eV. (+1/0) is shallow: no deeper state of its electron was found, and a hydrogen-like model with a calculated band mass of 0.18 free-electron masses binds it by roughly 0.027 eV. No negative state was found to be stable in the gap.", "Counting from the valence-band top, the study from r²SCAN's energies, in the same gap, has (+4/+3) at 1.60 eV; (+3/+2) at 1.90 eV; (+2/+1) shallow, about 0.11 eV from the conduction-band bottom by a hydrogen-like model; (+1/0) shallow, about 0.027 eV from the conduction-band bottom by a hydrogen-like model.", "At a charge of +2, it has 4 N at 2.06 to 2.23 Å, and one Mg atom has moved 2.4 Å away from it. At a charge of +3, with one unpaired electron, it has 4 N at 2.05 to 2.21 Å, and one Mg atom has moved 2.4 Å away from it. At a charge of +4, it has 4 N at 2.04 to 2.19 Å, and one Mg atom has moved 2.4 Å away from it.", "At a charge of +3 and +2 a carrier has a wide orbital, which in so small a cell gains up to 0.15 eV too much by exchange with itself, so it may be bound that much less.", "No run was made at a negative charge, since the search stops where PBEsol shows no level of the defect's own for more electrons, so such a state isn't ruled out.", "Each charge's spin was chosen at a k-point that splits degenerate levels, and in PBEsol unless another came close there, so a higher one may be the true one. Only its likeliest places were calculated, so a lower one may have been missed. At a charge of +2, +3 and +4 it has pushed one Mg so far that it may have taken that atom's site, and left that atom as the interstitial. The two may then cost less apart. Only the nearest neighbours are listed, so longer bonds may be left out.", "The remaining notes are on the crystal's structure and ground state.", "The crystal lies 21 meV per atom above another structure of this formula, one from the Materials Project in space group Pna2_1."], "on_the_method": {"known_error": "This sort of defect wasn't checked systematically, but donors' levels deeper than 0.1 eV were 0.3 eV from measured ones on average, and anion vacancies' 0.5 eV."}}, "run_times": {"this_property": ["Our DFT code, HSE06 single point (8 atoms, 147 k-points): 7.6 min on 16 vCPUs (AMD EPYC).", "Our DFT code, r²SCAN single point with band energies (8 atoms, 6×6×6 k-mesh, bands at 4 k-points): 8 s on 4 vCPUs (AMD EPYC).", "Our DFT code, r²SCAN DFPT Γ-point phonons, permittivity and Born charges with their ground state (8 atoms, 200 k-points, further k-points of its own for the field's response): 28 s on 16 vCPUs (AMD EPYC).", "pydefect, finite-size charge corrections, 22 runs: 2 to 3 s each on 4 vCPUs, summing to 47 s.", "Its runs, timed or not, include those on the perfect crystal, and the semilocal search for the defect's structures."]}}